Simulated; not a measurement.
{"formula": "CuGaS2", "space_group": "I-42d", "property": "lattice thermal conductivity", "of": {"temperature_K": 600}, "method": {"name": "the phonons' Boltzmann equation with three-phonon, four-phonon and isotope scattering, and wave-like tunnelling between branches, on forces from r²SCAN", "program": "The DFT code, phono3py 4.13 and FourPhonon 1.3, with our own scripts for the force constants", "known_error": "In our test of r²SCAN near 300 K on 7 crystals with such strongly damped phonons, it was typically a factor of 1.4 from the measured value, and mostly too low."}, "notes": ["The conductivity is a mean over directions, for the perfect lattice as it is at 0 K, whether or not that survives to this temperature.", "The force constants were fitted to the forces in 140 randomly displaced supercells, with Born charges found by perturbation theory with r²SCAN.", "The strongest bonds set the cubic forces' share, which says little of a loosely held atom.", "The carriers' medians are weighted by the heat that each mode carries, and that of the free path needn't be the product of the other two. These medians follow whichever modes still carry the heat, so more scattering can raise them.", "Branches are counted from the lowest at each wavevector.", "The phonons' mesh has 1,210 wavevectors, and a listed mode's share of the heat is that of all its equivalent wavevectors together. The modes nearest Γ also stand for the longer waves that the mesh misses, so their shares, and those of the lowest frequencies, depend on the mesh. The four-phonon rates are sampled at random, so the lifetime and share of a mode that is scattered mostly that way can be far off.", "Tunnelling between branches is in the conductivity, and is left out of the shares of the heat and of the medians. Tunnelling isn't calculated again for any figure in grains, with one isotope or without four-phonon scattering.", "The grains' walls are taken to scatter every phonon.", "Wavevectors q are in the reciprocal axes of the conventional cell.", "The remaining notes are on the crystal's structure and ground state.", "r²SCAN puts Cu's and Ag's filled d levels too high, so such a compound's gap is typically 0.6 to 1.1 eV too narrow, and can close."], "caution": "Some of these results are doubtful; see the notes after them.", "structure": {"cell": {"a": 5.319, "c": 10.513}, "sites": [["Cu", "4a", 0, 0, 0], ["Ga", "4b", 0, 0, 0.5], ["S", "8d", 0.2501, 0.25, 0.125]], "relaxed_in": "r²SCAN", "starting_structure": "a measured one from the Crystallography Open Database"}, "values": {"conductivity_W_per_m_K": 4.8, "conductivity_by_axis_W_per_m_K": {"a": 4.6, "b": 4.6, "c": 5.2}, "isotopically_pure_conductivity_W_per_m_K": 4.8, "conductivity_in_100_nm_grains_W_per_m_K": 2.6, "lattice_thermal_diffusivity_mm2_per_s": 2.2, "isochoric_heat_capacity_MJ_per_m3_K": 2.17, "heat_carriers": {"median_free_path_nm": 90, "median_speed_km_per_s": 2.8, "median_lifetime_ps": 33, "percent_of_heat_capacity_that_carries_half_the_heat": 0.46}, "frequency_below_which_heat_is_carried_cm-1": {"50%": 40, "90%": 74}, "percent_of_heat_by_frequency_cm-1": {"0 to 20": 12, "20 to 40": 36, "40 to 60": 32, "60 to 80": 11, "80 to 100": 1, "100 to 120": 2, "120 to 140": 4, "over 140": 2}, "percent_of_heat_by_branch": {"1": 41, "2": 33, "3": 17, "4": 0, "5": 1, "6": 1, "7 to 24": 8}, "modes_that_carry_the_most_heat": [{"branch": 3, "at": "q = (1/11, 0, 0)", "equivalent_wavevectors": 4, "frequency_cm-1": 29, "speed_km_per_s": 5.1, "lifetime_ps": 62, "percent_of_heat": 5.6}, {"branch": 2, "at": "q = (1/11, 0, 1/5)", "equivalent_wavevectors": 8, "frequency_cm-1": 30, "speed_km_per_s": 3.3, "lifetime_ps": 54, "percent_of_heat": 3.9}, {"branch": 1, "at": "q = (1/11, 0, 1/5)", "equivalent_wavevectors": 8, "frequency_cm-1": 20, "speed_km_per_s": 2.3, "lifetime_ps": 110, "percent_of_heat": 3.8}, {"branch": 2, "at": "q = (1/11, 0, 0)", "equivalent_wavevectors": 4, "frequency_cm-1": 20, "speed_km_per_s": 3.3, "lifetime_ps": 87, "percent_of_heat": 3.4}, {"branch": 1, "at": "q = (1/11, 0, 0)", "equivalent_wavevectors": 4, "frequency_cm-1": 19, "speed_km_per_s": 3.3, "lifetime_ps": 89, "percent_of_heat": 3.3}, {"branch": 3, "at": "q = (1/11, 0, 1/5)", "equivalent_wavevectors": 8, "frequency_cm-1": 48, "speed_km_per_s": 5.3, "lifetime_ps": 17, "percent_of_heat": 3.1}, {"branch": 1, "at": "q = (1/11, 1/11, 1/5)", "equivalent_wavevectors": 8, "frequency_cm-1": 26, "speed_km_per_s": 2.5, "lifetime_ps": 84, "percent_of_heat": 2.9}, {"branch": 3, "at": "q = (0, 0, 1/5)", "equivalent_wavevectors": 2, "frequency_cm-1": 33, "speed_km_per_s": 5.1, "lifetime_ps": 56, "percent_of_heat": 2.9}], "heat_capacity_weighted_anharmonic_linewidth_percent_of_frequency": 6.3, "cubic_forces_at_classical_thermal_displacements_percent_of_harmonic": 29, "four_phonon_percent_of_heat_carrying_phonons_scattering": 23, "tunnelling_percent_of_conductivity": 5}, "ground_state": {"method": "r²SCAN", "program": "dft", "energy_above_hull_meV_per_atom": 0, "magnetic_order": "none"}, "notes_on_the_results": {"notes": ["The conductivity would be 30% higher without four-phonon scattering, and unchanged in the relaxation-time approximation.", "Our own correction for the longest sound waves, which phono3py's mesh samples poorly, gives 15% of the conductivity.", "At 600 K its phonons are strongly damped. Heat then also shifts their frequencies, which is left out, and can change the value by a third or more.", "A separate calculation of its harmonic spectrum, by frozen waves, found no imaginary mode at its own wavevectors."]}, "run_times": {"this_property": ["Drawing of randomly displaced supercells: 1 s on 4 vCPUs (AMD EPYC).", "r²SCAN single point, 46 runs: from 13 s (32 atoms, 18 k-points) to 53 s (40 atoms, 12 k-points) on 16 vCPUs, summing to 22 min.", "r²SCAN single point, 98 runs: from 13 s (24 atoms, 12 k-points) to 96 s (40 atoms, 9 k-points) on 4 vCPUs, summing to 67 min.", "r²SCAN DFPT permittivity and Born charges with their ground state (8 atoms, 147 k-points, 960-point k-mesh for the field's response in a reduced basis): 4.2 min on 16 vCPUs (Intel Xeon).", "phono3py and FourPhonon, phonon Boltzmann transport with three-phonon scattering and randomly sampled four-phonon processes, after a fit of force constants to given forces (8 atoms, 1,210 three-phonon q-points): 3.0 min on 16 vCPUs (AMD EPYC).", "Together these used 12 vCPU-hours."]}}